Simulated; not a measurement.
{"formula": "Sc3IrPd2Al3", "space_group": "P-62m", "property": "Mössbauer parameters", "of": {"nucleus": "193Ir"}, "method": {"name": "r²SCAN", "program": "dft", "known_error": "These runs use's own PAW data, which differ from the ground state's."}, "notes": ["Spin–orbit coupling is left out, which can move the gradients at and beside Ir. In our tests it moved some heavy elements' by next to nothing, and Bi's in Bi₂Se₃ by over half."], "structure": {"cell": {"a": 6.671, "c": 4.098}, "sites": [["Sc", "3f", 0.4071, 0, 0], ["Ir", "1a", 0, 0, 0], ["Pd", "2d", "1/3", "2/3", 0.5], ["Al", "3g", 0.7607, 0, 0.5]], "relaxed_in": "r²SCAN", "starting_structure": "a calculated one from the Open Quantum Materials Database"}, "values": {"sites": {"Ir": {"isomer_shift_mm_per_s": 1.55, "quadrupole_splitting_mm_per_s": -3.35, "Vzz_1e21_V_per_m2": -21.7, "asymmetry": 0, "Vzz_axis": "along c"}}}, "ground_state": {"method": "r²SCAN", "program": "dft", "energy_above_hull_meV_per_atom": 34, "magnetic_order": "none"}, "notes_on_the_results": {"notes": ["The parameters are for atoms at rest. Velocities are for the γ ray of 73 keV. The splitting has the sign of eQVzz, for the ground level's tabulated quadrupole moment Q of +751 mb (Stone, IAEA, INDC(NDS)-0833, 2021).", "By Löwdin's projections in the DFT code, Ir's d orbitals hold 8.14 electrons, and dxy + dx²−y² − (dxz + dyz)/2 − dz² is +0.06, with z along the axis of Vzz. These counts move charge from anions to cations, so they compare only between sites with like neighbours, and to about 0.03 electron. A positive imbalance makes Vzz more positive, but uneven p orbitals, which aren't counted, often outweigh it.", "The isomer shift is against Ir metal, from the density at the nucleus by a straight line that is fitted to the measured shifts of 7 sites. So few sites make the known error itself unsure, and five of them are complex ions, which we calculated in salts of our own choice."]}, "run_times": {"this_property": ["r²SCAN single point with electric field gradients (9 atoms, 2,880 k-points): 78 s on 4 vCPUs (Intel Xeon).", "r²SCAN single point with electric field gradients on a coarser k-mesh as a check (9 atoms, 1,600 k-points): 70 s on 4 vCPUs (Intel Xeon).", "r²SCAN single point (9 atoms, 768 k-points): 13 s on 4 vCPUs (AMD EPYC).", "Together these used 11 vCPU-minutes."]}}